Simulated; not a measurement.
{"formula": "CsPbCo2Br8", "space_group": "R-3", "property": "magnetic ordering temperature, exchange couplings and magnons", "method": {"name": "r²SCAN linear response, with a classical Monte Carlo", "program": "The DFT code and UppASD 6.0.2"}, "notes": ["These values belong to the calculated collinear order, which may well not be the real one, and another order would have others.", "The spins are turned slightly, with all the electrons free to relax, and the energy is mapped on E = −Σ J e·e over pairs of unit vectors, so a positive J favours parallel spins.", "The response leaves out the U with which the crystal was relaxed.", "The model leaves out anisotropy, which can hold a collinear order against a small gain.", "The Curie–Weiss temperature is much rougher than an ordering temperature, and can have the wrong sign where couplings compete.", "A coupling's neighbours are the number of such pairs that an atom of its first site has, on average.", "An element's sites are numbered as they come in the structure.", "The values leave out spin–orbit coupling.", "The remaining notes are on the crystal's structure and ground state.", "r²SCAN+U+rVV10 can choose the wrong magnetic order, or give one to a crystal that really has none."], "caution": "Some of these results are doubtful; see the notes after them.", "values": {"curie_temperature_K": null, "mean_field_temperature_K": null, "curie_weiss_temperature_K": 18, "model_keeps_the_order": false, "magnon_bandwidth_meV": null, "mean_spins_with_what_they_induce_μB": {"Co": 3.48}, "chief_couplings": [{"pair": "Co–Co", "distance_Å": 6.22, "neighbours": 3, "J_meV": 1.34}, {"pair": "Co–Co", "distance_Å": 6.26, "neighbours": 3, "J_meV": 1.66}, {"pair": "Co–Co", "distance_Å": 6.79, "neighbours": 6, "J_meV": -0.4}, {"pair": "Co–Co", "distance_Å": 9.23, "neighbours": 3, "J_meV": 0.12}, {"pair": "Co–Co", "distance_Å": 11.46, "neighbours": 3, "J_meV": -0.44}, {"pair": "Co–Co", "distance_Å": 11.46, "neighbours": 3, "J_meV": -0.13}, {"pair": "Co–Co", "distance_Å": 11.76, "neighbours": 6, "J_meV": -0.2}]}, "structure": {"cell": {"a": 6.788, "c": 29.12}, "sites": [["Cs", "3a", 0, 0, 0], ["Pb", "3b", 0, 0, 0.5], ["Co", "6c", 0, 0, 0.2504], ["Br", "6c", 0, 0, 0.3312], ["Br", "18f", -0.0157, 0.3416, 0.4425]], "relaxed_in": "r²SCAN+U+rVV10 (U = 2.3 eV on Co)", "starting_structure": "a calculated one from the Alexandria database"}, "ground_state": {"method": "r²SCAN+U+rVV10", "program": "dft", "energy_above_hull_meV_per_atom": 85, "magnetic_order": "ferromagnetic", "kind_of_order_is_decided_in_this_method": false}, "notes_on_the_results": {"notes": ["An oxide or a halide without a gap is often a false metal, whose couplings can be far from the real crystal's.", "In this calculation it is a metal. The moments on Br1 (0.24 μB) and Br2 (0.18 μB) count as induced, and not as spins. Induced moments are by Hirshfeld's partitioning.", "All of one atom's couplings add up to: Co +4.56 meV. The model fades them out between 12 and 24 Å, and each sum is of the faded ones, though the chief couplings are given whole.", "Cooled in UppASD, the model ends in a spiral with a period of about 20 Å, 0.97 meV per spin below this order. That gain is 29.9% of the cooled state's energy. In that state the Co–Co pairs at 6.79 Å that are parallel in this order have a mean cosine of +0.15, and the Co–Co pairs at 11.46 Å that are parallel in this order have a mean cosine of −0.37.", "In a classical Monte Carlo (UppASD) the cooled state orders at 12 K, against 25 K in mean field. Since that state isn't the collinear order that was calculated, neither of its temperatures is given as a value. Couplings from small turns may not hold so far from the calculated order, so they suggest only that turning some spins would lower it.", "The response is on a k-mesh of 256 points, with a smearing of 0.1 eV.", "A metal's distant couplings converge slowly. In our test on 142 metals of up to 16 atoms, by the force theorem, a k-mesh 1.5 times as fine, with the couplings faded out by 36 Å, changed the mean-field temperature by a median 1%. It changed those stiffnesses and magnon speeds that we would give as values by a median 3%, and one in ten by over 14%, and it reversed the order's stability against small turns in 9 of the metals.", "The remaining notes are on the crystal's structure and ground state.", "The magnetic order is undecided, since the lowest states are too close to rank with confidence.", "The ground state's Fermi level lies about 0.2 eV below a gap of about 2.5 eV, with 1 hole between them for every 12 atoms.", "The crystal comes out as a metal with its U, which suits insulators: a U favours moments, and an order of charges or orbitals that would open a gap can be missed."]}, "run_times": {"this_property": ["r²SCAN single point (12 atoms, 49 k-points, spin-polarised, light settings): 44 s on 4 vCPUs (Intel Xeon).", "r²SCAN single point with exchange couplings (12 atoms, 256 k-points, spin-polarised): 7.3 min on 8 vCPUs (Intel Xeon).", "UppASD, classical Heisenberg Monte Carlo temperature scan with the model's ground state (2 spins and 296 couplings per cell, supercells of some thousands of spins): 3.7 min on 2 vCPUs (AMD EPYC).", "Together these used 69 vCPU-minutes."]}}